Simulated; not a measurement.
{"series": "Knocking Hf, kicked with one shared ligand, off bare amorphous HfO₂, along the normal, after a modification (3 in the cell, or 2.5 per nm²)", "what_changes": "the modifier, and with it the site", "about": "These values are gathered from the members' own records, and the series may have further members that aren't given here. A pair of members is compared in the methods that have both. The methods disagree on it if two put it in opposite orders, each by more than any stated margin, and it's otherwise too close to tell if one is within that margin. Signs are counted likewise. A percentage is null where the mean size is within the margin. Agreement between methods doesn't show that they're right.", "quantities": [{"quantity": "the least kick that takes it off, in eV", "methods_and_checks": ["Molecular dynamics in r²SCAN in VASP, on few k-points, with each threshold found to within 3%. Where surfaces are compared, each has one site, chosen for its few bonds to the host, and beside a foreign atom if any is. It needn't be the easiest site. A group's atoms all get the same velocity, and the threshold for a recoil of just one of them could be quite different. A sample was searched again in other functionals. Three thresholds in r²SCAN were checked against electron-beam damage. A threshold's largest part is the energy to free an atom, which was checked by 24 elements' cohesive energies, without zero-point or spin–orbit terms. In r²SCAN those are a mean of 0.36 eV (6%) off, and the differences between elements 0.51 eV (25%), of which 94% have the right sign. The three thresholds meet the marks that were set beforehand, and those differences miss theirs, of 20%. Neither check has a surface of this sort, so it's unchecked."], "members": [{"member": "O replaced by 2 Br: HfBr from atom 81, with 7 bonds to Br, Hf and O", "note": "HfBr₄ leaves.", "r²SCAN": 19.9}, {"member": "O replaced by 2 Cl: HfCl from atom 81, with 7 bonds to Cl, Hf and O", "note": "HfCl₄ leaves. Its own record lists doubts.", "r²SCAN": 18.8}, {"member": "O replaced by 2 F: HfF from atom 81, with 7 bonds to F, Hf and O", "note": "HfF₄ leaves. Its own record lists doubts.", "r²SCAN": 17.5}, {"member": "added HBr: HfBr from atom 63, with 7 bonds to Br, Hf and O", "note": "HfBrO(OH) leaves. Its own record lists doubts.", "r²SCAN": 17.9}, {"member": "added HCl: HfCl from atom 63, with 7 bonds to Cl, Hf and O", "note": "HfClO(OH) leaves. Its own record lists doubts.", "r²SCAN": 16.4}]}, {"quantity": "the frozen removal energy, in eV", "methods_and_checks": ["In VASP, on few k-points. The energy to take the kicked atoms far away with every atom frozen, theirs and the slab's, as single points on the r²SCAN structure. The slab and the free atoms are each neutral, and each the lowest that a few starting spins led to. The other methods start from r²SCAN's electronic states, and only rVV10 has long-range dispersion. Nothing relaxes, so it's more than a desorption energy. It can't be measured."], "members": [{"member": "O replaced by 2 Br: HfBr from atom 81, with 7 bonds to Br, Hf and O", "r²SCAN": 18.46, "r²SCAN+rVV10": 18.95, "PBEsol": 18.32, "RPBE": 15.83, "HSE06": 18.5}, {"member": "O replaced by 2 Cl: HfCl from atom 81, with 7 bonds to Cl, Hf and O", "note": "Its own record lists doubts.", "r²SCAN": 19.34, "r²SCAN+rVV10": 19.8, "PBEsol": 19.26, "RPBE": 16.76, "HSE06": 19.36}, {"member": "O replaced by 2 F: HfF from atom 81, with 7 bonds to F, Hf and O", "note": "Its own record lists doubts.", "r²SCAN": 21.16, "r²SCAN+rVV10": 21.53, "PBEsol": 20.92, "RPBE": 18.45, "HSE06": 21.01}, {"member": "added HBr: HfBr from atom 63, with 7 bonds to Br, Hf and O", "note": "Its own record lists doubts.", "r²SCAN": 21.22, "r²SCAN+rVV10": 21.67, "PBEsol": 21.25, "RPBE": 18.67, "HSE06": 21.18}, {"member": "added HCl: HfCl from atom 63, with 7 bonds to Cl, Hf and O", "note": "Its own record lists doubts.", "r²SCAN": 21.28, "r²SCAN+rVV10": 21.71, "PBEsol": 21.31, "RPBE": 18.76, "HSE06": 21.24}], "agreement": {"margin": 0.1, "all methods": {"on_each_member's_sign": {"agree": 5, "disagree": 0}, "on_each_pair's_order": {"agree": 8, "disagree": 0, "too_close_to_tell": 2}}, "r²SCAN+rVV10 against r²SCAN": {"on_each_member's_sign": {"agree": 5, "disagree": 0}, "on_each_pair's_order": {"agree": 8, "disagree": 0, "too_close_to_tell": 2}, "mean_difference": 0.44, "mean_absolute_difference_as_percent_of_the_mean_size": 2.2, "mean_absolute_difference_in_changes_between_members_as_percent_of_their_mean_size": 3.6}, "PBEsol against r²SCAN": {"on_each_member's_sign": {"agree": 5, "disagree": 0}, "on_each_pair's_order": {"agree": 8, "disagree": 0, "too_close_to_tell": 2}, "mean_difference": -0.08, "mean_absolute_difference_as_percent_of_the_mean_size": 0.5, "mean_absolute_difference_in_changes_between_members_as_percent_of_their_mean_size": 9.4}, "RPBE against r²SCAN": {"on_each_member's_sign": {"agree": 5, "disagree": 0}, "on_each_pair's_order": {"agree": 8, "disagree": 0, "too_close_to_tell": 2}, "mean_difference": -2.6, "mean_absolute_difference_as_percent_of_the_mean_size": 12.8, "mean_absolute_difference_in_changes_between_members_as_percent_of_their_mean_size": 6.1}, "HSE06 against r²SCAN": {"on_each_member's_sign": {"agree": 5, "disagree": 0}, "on_each_pair's_order": {"agree": 8, "disagree": 0, "too_close_to_tell": 2}, "mean_difference": -0.034, "mean_absolute_difference_as_percent_of_the_mean_size": 0.3, "mean_absolute_difference_in_changes_between_members_as_percent_of_their_mean_size": 5.9}}}]}